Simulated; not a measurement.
{"fragment": "cyclo[CCCH2CCHCHCHCH]", "formula": "C8H6", "face": "PtSi(011)", "about": "Part of a network of reactions for the thermal atomic layer deposition of PtSi on itself. The slab was cut from the crystal at rev-vdW-DF2's lattice (a = 5.657, b = 3.626, c = 5.967 Å), and is 8.2 Å thick, with its lowest 50% of atoms held and Si outermost. In rev-vdW-DF2 it had the lowest surface energy of 37 endings of 9 low-index faces that aren't polar, each in its smallest cell, at chemical potentials midway between those of the film's equilibria with its two neighbouring solids. In rev-vdW-DF2's tests of this slab with Cl, CO and an adatom, a finer k-mesh than the energies' moved an energy of adsorption by up to 0.02 eV (1.4%), and more held layers by 0.11 eV (9.7%), where the percentages are of those energies' mean size.", "method": "Plane-wave PAW DFT. rev-vdW-DF2 made the structures and vibrations, from starts that learned potentials proposed, and r²SCAN+rVV10, optB88-vdW and RPBE are single points on those structures. optB88-vdW is close kin to rev-vdW-DF2, so their agreement shows little, and RPBE has no dispersion, so it binds large fragments too weakly. A star marks what is adsorbed. Each fragment is alone in its cell on a clean face, where a film that grows is crowded and rough. Energies are electronic, with no zero-point energy unless they say so. The slab is Pt48Si48, with its lowest 48 atoms held, in a cell of 1.58 nm² by 25 Å, with a dipole correction. Its k-mesh is 2×2 shifted for structures and 2×2 shifted for energies, which are extrapolated from a Gaussian smearing of 0.2 eV. Each energy had a search for lower electronic states. rev-vdW-DF2's also tested for a magnet, and the other methods have spin only where it found one. Free molecules and solids were relaxed in rev-vdW-DF2 too, in cells and meshes of their own, and each method has one cutoff for them and the slab. Atoms count as bonded within 1.22 times the sum of their covalent radii plus 0.1 Å, and hollows of different stacking aren't told apart. Wavenumbers are with the slab held still, so by the reduced mass the stretch of a bond to one of its atoms is too low, by up to about half where that atom is much the lighter.", "search": "The learned potential PET-MAD relaxed 112 starts, which were made by docking it at random sites. It then tried 96 changes to the lowest. Another learned potential relaxed 144 more starts. DFT relaxed 5 of the proposed structures.", "known_errors": ["Against 9 binding energies of H, O and small molecules on Ru, Rh and Ir, derived from measurements, the mean absolute error was 0.33 eV (29% of the mean size) in rev-vdW-DF2, 0.49 (43%) in r²SCAN+rVV10, 0.33 (29%) in optB88-vdW and 0.29 (25%) in RPBE. In rev-vdW-DF2, all of them were too strong. RPBE's error is mostly that of NH₃ and two alkanes, which it binds too weakly or not at all. In rev-vdW-DF2, 7 differences between them of over 0.2 eV (0.61 on average) were 25% off, and 100% had the right sign. So rev-vdW-DF2 missed our pass mark (0.2 eV and 25%, with differences under 50% off and 85% right in sign). Trends between faces are barely tested. No measured case had a halogen, a precursor or a large ligand, or was on Mo or a compound.", "A random 75 early fragments were searched again, about three times as hard and from another seed. In rev-vdW-DF2 that found a state over 0.1 eV lower (3% of a mean formation energy) in 6 of them, by at most 0.8 eV. The larger ones among them had had about 50 to 65 starts on PET-MAD, where later ones have 112."], "first_starts_that_became_something_else_on_PET-MAD": {"[C]1[CH][CH][CH][CH][C]2[CH2][C]12*": 8, "[C]1[C][CH]2[CH][CH][CH][C]2[CH2]1*": 6, "[C]1[CH2][C]2[CH][CH][CH][CH][C]12*": 5, "[C]1[C][CH2][C]2[CH][CH]2[CH][CH]1*": 3, "others": 4}, "formation_energy_eV": {"reaction": "8 CH4(g) → cyclo[CCCH2CCHCHCHCH]* + 13 H2(g)", "rev-vdW-DF2": 10.03, "r²SCAN+rVV10": 11.07, "optB88-vdW": 9.9, "RPBE": 12.3, "range": "2.40 eV, 22% of their mean size (1.17 eV without RPBE)", "signs": "agree"}, "in_rev-vdW-DF2": {"bonded": "C to 1 Si (×2); C to 1 Pt and 1 Si", "bonds_to_the_slab_Å": {"C1–Si(s)": [1.91], "C2–Si(s)": [1.95], "C2–Pt(s)": [2.28], "C6–Si(s)": [1.92]}, "own_bonds_Å": {"C1–C2": 1.45, "C2–C3": 1.53, "C3–C6": 1.53, "C6–C7": 1.37, "C7–C9": 1.44, "C9–C11": 1.37, "C1–C13": 1.37, "C11–C13": 1.45}, "bader_charge_e": -1.81, "bader_charges_e": {"C1": -0.65, "C2": -0.62, "C3": 0.04, "C6": -0.66, "C7": -0.03, "C9": -0.02, "C11": -0.01, "C13": -0.01}, "work_function_eV": {"clean": 5.07, "with_it": 4.52}, "d_band_centre_of_the_bonded_atoms_when_clean_eV": -3.28, "largest_move_of_a_slab_atom_Å": 0.6, "poses_and_their_eV_above_it_on_the_structures_mesh": [["C to 1 Si (×2); C to 1 Pt and 1 Si", 0.0], ["C to 1 Si (×2); C to 1 Pt", 0.11], ["C to 1 Si (×2); C to 1 Pt", 0.17], ["C to 1 Si (×2); C to 1 Pt", 0.42]], "structure_Å": "C1 0.00 0.00 1.36; C2 0.63 1.26 1.01; C3 0.18 2.57 1.66; H4 0.89 3.37 1.37; H5 0.31 2.41 2.75; C6 -1.24 3.07 1.44; C7 -2.23 2.70 2.31; H8 -3.19 3.23 2.24; C9 -2.18 1.70 3.34; H10 -2.83 1.90 4.20; C11 -1.59 0.46 3.36; H12 -1.84 -0.14 4.24; C13 -0.89 -0.31 2.36; H14 -1.10 -1.39 2.46; Si(s) 0.44 -1.21 -0.05; Pt(s) 0.58 1.11 -1.26; Si(s) 2.45 1.21 0.32; Si(s) -1.76 4.19 -0.03"}, "run_times": ["a search for a fragment's poses with the learned potential PET-MAD (110 atoms): 824 s on 16 vCPUs (AMD EPYC).", "relaxations with a learned potential, and not DFT (110 atoms): 14 s on one shared H100.", "rev-vdW-DF2 relaxation of a slab, 6 runs (96 to 110 atoms): 43 to 414 s each on 16 vCPUs (AMD EPYC, Intel Xeon).", "rev-vdW-DF2 single point on a slab, with a search for lower electronic states, 3 runs (96 to 110 atoms): 25 to 728 s each on 16 vCPUs (AMD EPYC, Intel Xeon).", "r²SCAN+rVV10 single point on a slab, with a search for lower electronic states, 2 runs (96 to 110 atoms): 137 to 175 s each on 16 vCPUs (AMD EPYC).", "optB88-vdW single point on a slab, with a search for lower electronic states, 2 runs (96 to 110 atoms): 42 to 83 s each on 16 vCPUs (AMD EPYC, Intel Xeon).", "RPBE single point on a slab, with a search for lower electronic states, 2 runs (96 to 110 atoms): 25 to 39 s each on 16 vCPUs (AMD EPYC).", "rev-vdW-DF2 force constants of an adsorbate by finite differences in the DFT code, 3 runs (110 atoms): 657 to 1,178 s each on 16 vCPUs (AMD EPYC, Intel Xeon)."]}